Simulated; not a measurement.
{"material": "amorphous B₅₆Si₄₄ oxide", "family": "silicate glasses and oxynitrides", "design": {"base": "Si", "second": "B", "second_percent": 56, "third": null, "third_percent": 0, "fourth": null, "fourth_percent": 0, "nitrogen": 0}, "nominal_atomic_percent": {"B": 20.59, "O": 63.24, "Si": 16.18}, "method": "The learned potential PET-MAD-S 1.6 cooled 6 melts of about 99 atoms (starting temperature 4100 to 4500 K) at 110 to 120 K/ps, with its pressure corrected to DFT's, to 45% of their starting temperature, and then to 300 K in a few ps. r²SCAN+rVV10 then relaxed each glass's atoms and volume at 0 K. Springs kept the hot anions from pairing. So fast a quench leaves more disorder than a real glass has, and the composition may really crystallise or unmix. VASP then calculated the cells in r²SCAN+rVV10 at one k-point, without spin. A learned potential proposes how the ions follow a strain or a field, and directions in which it slides are pinned. That can leave one cell's modulus a fifth too high. The moduli are Voigt's averages, an upper bound. Neighbours are counted within 1.32 times the cation's usual distance to its three nearest anions, and their means are over the cations. The mean bond length averages each kind of bond's median. The formation energy is from the elements' crystals and molecules, with no correction. The electrons' responses are plain r²SCAN's. The spectrum is of independent electrons on a finer mesh, with the empty bands raised by HSE06's shift. Tauc's line is fitted where α is 30,000 to 200,000 per cm, and no gap is given where it ends well below the cells' lowest transitions. The index is at 633 nm, from ε∞ in a finite field, with that spectrum's dispersion.", "check_against_measurements": {"summary": "Against measurements on dense films and bulk glasses of oxides and oxynitrides, this method's mean error, and its root-mean-square error in a change, were: density 1% low and 5% (45 cases); Young's modulus 18% low and 21% (29 cases); index 1% high and 3% (34 cases); dielectric constant κ 3% low and 37% (76 cases); Tauc gap 13% low and 23% (31 cases, and 1 with no value). Over amorphous materials of all sorts, they were 1% high and 2% for 50 bond lengths, and 1% high and 13% for 53 coordination numbers. No formation energy or thermal conductivity was compared.", "properties": {"density": {"bar": "met", "least_change_taken_as_resolved": "12%"}, "Young's modulus": {"bar": "missed, with an error in a change of 21% (23% among films), against a bar of 11% and 64% for predicting no change", "least_change_taken_as_resolved": "26%"}, "refractive index": {"bar": "missed, with an error in a change of 4.1% among films, against a bar of 3.5% and 19% for predicting no change", "least_change_taken_as_resolved": "7%"}, "dielectric constant κ": {"bar": "missed, with an error in a change of 37% (45% among films), against a bar of 15% and 90% for predicting no change", "least_change_taken_as_resolved": "57%"}, "Tauc gap": {"bar": "missed, with an error in a change of 23%, against a bar of 9% and 39% for predicting no change", "least_change_taken_as_resolved": "26%"}, "mean bond length": {"bar": "missed, with an error in a change of 2.7% among films, against a bar of 2% and 22% for predicting no change", "least_change_taken_as_resolved": "4%"}, "mean coordination number": {"bar": "missed, with an error in a change of 13% (15% among films), against a bar of 10% and 69% for predicting no change", "least_change_taken_as_resolved": "17%"}}}, "density_g_per_cm3": {"mean": 2.061, "standard_error": 0.046, "cells": 6}, "youngs_modulus_gpa": {"mean": 39.822, "standard_error": 3.876, "cells": 6}, "refractive_index": {"mean": 1.471, "standard_error": 0.016, "cells": 4}, "static_dielectric_constant": {"mean": 3.637, "standard_error": 0.149, "cells": 4}, "tauc_gap_ev": {"mean": 8.255, "standard_error": 0.044, "cells": 4}, "mean_coordination": {"mean": 3.436, "standard_error": 0.015, "cells": 6}, "mean_bond_length_angstrom": {"mean": 1.495, "standard_error": 0.001, "cells": 6}, "formation_energy_ev_per_atom": {"mean": -2.728, "standard_error": 0.004, "cells": 6}, "neighbours": {"B": {"O": {"number": 2.992, "median_distance_angstrom": 1.367}}, "O": {"B": {"number": 0.973, "median_distance_angstrom": 1.367}, "Si": {"number": 1.024, "median_distance_angstrom": 1.617}}, "Si": {"O": {"number": 4.0, "median_distance_angstrom": 1.617}}}, "spectrum": {"note": "Near and below the gap it includes the defect states that so fast a quench leaves.", "photon_energy_ev": [7.3, 7.8, 8.3, 8.8, 9.3, 9.8, 10.3, 10.8, 11.3], "epsilon_2": [0.0, 0.003, 0.024, 0.208, 0.709, 1.349, 1.644, 1.717, 1.788]}, "notes_on_the_results": {"remarks": ["HSE06's highest filled and lowest empty levels at Γ, which may be a defect's, lie 7.36, 7.47, 7.51, 7.48 eV apart in the cells. It puts the six levels on each side of the gap 1.16 eV further apart, on average, than r²SCAN does.", "Tauc's line is fitted to the cells' mean r²SCAN spectrum of independent electrons, raised by that much, where α is 30,000 to 200,000 cm⁻¹. α first reaches 10,000 cm⁻¹ at 8.45 eV and 100,000 cm⁻¹ at 9.05 eV.", "The cells' own indices are 1.514, 1.448, 1.445, 1.476, and those cells' mean density is 2.064 g/cm³."]}, "run_times": ["melt and quench on the learned potential PET-MAD-S 1.6, 6 runs (98 to 103 atoms): 3,578 to 7,460 s each on 4 vCPUs (AMD EPYC, Intel Xeon).", "r²SCAN+rVV10 relaxation in VASP, 6 runs (98 to 103 atoms): 198 to 1,278 s each on 16 vCPUs (AMD EPYC, Intel Xeon).", "r²SCAN response to a field in VASP, 4 runs (98 to 103 atoms): 693 to 1,843 s each on 16 vCPUs (AMD EPYC, Intel Xeon).", "r²SCAN+rVV10 force constants in VASP, 4 runs (98 to 103 atoms): 379 to 699 s each on 16 vCPUs (AMD EPYC, Intel Xeon).", "r²SCAN+rVV10 elastic constants in VASP, 6 runs (98 to 103 atoms): 739 to 949 s each on 16 vCPUs (AMD EPYC, Intel Xeon).", "HSE06 levels in VASP, 4 runs (98 to 103 atoms): 91 to 173 s each on 16 vCPUs (AMD EPYC, Intel Xeon).", "r²SCAN optical spectrum in VASP, 4 runs (98 to 103 atoms): 321 to 542 s each on 16 vCPUs (AMD EPYC, Intel Xeon).", "r²SCAN response to a field in VASP (again, by damped steps, as the Born charges had missed their sum rule), 2 runs (98 atoms): 947 to 1,131 s each on 16 vCPUs (AMD EPYC, Intel Xeon)."]}